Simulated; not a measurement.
{"formula": "SrOs4Sb12", "space_group": "Im-3", "property": "Mössbauer parameters", "of": {"nucleus": "189Os"}, "method": {"name": "r²SCAN", "program": "dft", "known_error": "These runs use's own PAW data, which differ from the ground state's."}, "notes": ["The parameters are for atoms at rest. Velocities are for the γ ray of 36.2 keV. The coupling is eQVzz, for the ground level's tabulated quadrupole moment Q of +860 mb (Stone, IAEA, INDC(NDS)-0833, 2021).", "The isomer shift is against a source of ¹⁸⁹Ir, from the density at the nucleus by a straight line that is fitted to the measured shifts of 5 sites. So few sites, none of them in an alloy, make the known error itself unsure, and three of them are complex ions, which we calculated in salts of our own choice. We haven't compared this nucleus's calculated couplings with measured ones.", "Spin–orbit coupling is left out, which can move the gradients at and beside Os and Sb. In our tests it moved some heavy elements' by next to nothing, and Bi's in Bi₂Se₃ by over half."], "values": {"sites": {"Os": {"isomer_shift_mm_per_s": 0.76, "quadrupole_coupling_mm_per_s": 9.2, "Vzz_1e21_V_per_m2": 12.9, "asymmetry": 0, "Vzz_axis": "along ⟨111⟩"}}}, "structure": {"cell": {"a": 9.384}, "sites": [["Sr", "2a", 0, 0, 0], ["Os", "8c", 0.25, 0.25, 0.25], ["Sb", "24g", 0, 0.1574, 0.342]], "relaxed_in": "r²SCAN", "starting_structure": "a calculated one from the Open Quantum Materials Database"}, "ground_state": {"method": "r²SCAN", "program": "dft", "energy_above_hull_meV_per_atom": 0, "magnetic_order": "none"}, "notes_on_the_results": {"notes": ["By Löwdin's projections in the DFT code, Os's d orbitals hold 7.36 electrons, and dxy + dx²−y² − (dxz + dyz)/2 − dz² is +0.04, with z along the axis of Vzz. These counts move charge from anions to cations, so they compare only between sites with like neighbours, and to about 0.03 electron. A positive imbalance makes Vzz more positive, but uneven p orbitals, which aren't counted, often outweigh it.", "The remaining notes are on the crystal's structure and ground state.", "The ground state's Fermi level lies about 0.8 eV below a gap of about 0.7 eV, with 2 holes between them for every 17 atoms."]}, "run_times": {"this_property": ["r²SCAN single point with electric field gradients (17 atoms, 8×8×8 k-mesh): 56 s on 4 vCPUs (Intel Xeon).", "r²SCAN single point with electric field gradients on a coarser k-mesh as a check (17 atoms, 6×6×6 k-mesh): 72 s on 4 vCPUs (Intel Xeon).", "r²SCAN single point (17 atoms, 6×6×6 k-mesh): 25 s on 4 vCPUs (AMD EPYC).", "Together these used 10 vCPU-minutes."]}}